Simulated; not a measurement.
{"formula": "ScHfFeCo", "space_group": "F-43m", "property": "magnetic moments under pressure", "method": {"name": "r²SCAN, from cells of slightly less and more volume with the shape and atoms relaxed, at 0 K", "program": "dft", "known_error": "In our tests of r²SCAN on three strongly magnetic metals, the net moment's fall with pressure was within 12% of the measured one in two of them, but three times too small in YFe₂, and in 29 crystals whose d ln m/d ln V was 1 or more, another meta-GGA found no magnetic order in half, and typically differed by a factor of two in the rest."}, "notes": ["The values leave out spin–orbit coupling.", "The remaining notes are on the crystal's structure and ground state.", "r²SCAN puts the magnetic metals Cr, Fe and Co too low in energy beside many of their compounds, so one that has been made can seem unstable, most of all where that element is among its competing phases.", "r²SCAN can give a metal moments that are too large, or that the real one lacks, and can choose the wrong order."], "caution": "The crystal's structure or ground state is in some doubt; see the notes after the results.", "structure": {"cell": {"a": 6.27}, "sites": [["Sc", "4a", 0, 0, 0], ["Hf", "4b", 0.5, 0.5, 0.5], ["Fe", "4c", 0.25, 0.25, 0.25], ["Co", "4d", 0.75, 0.75, 0.75]], "relaxed_in": "r²SCAN", "starting_structure": "a calculated one from the Alexandria database"}, "values": {"log_moment_slope_with_log_volume": 3.0, "hydrostatic_bulk_modulus_GPa": 123}, "ground_state": {"method": "r²SCAN", "program": "dft", "energy_above_hull_meV_per_atom": 101, "magnetic_order": "antiferromagnetic"}, "notes_on_the_results": {"notes": ["With 2% less and more volume (steps of 0.02 in ln V), and the shape and atoms relaxed, in the same magnetic order, the pressure changes by +2.57 and −2.34 GPa, which is a bulk modulus of 123 GPa.", "The integral of the spin density's size, which is 0.78 μB per atom, changes by −6.02% when squeezed and by +5.98% when stretched, so d ln m/d ln V is 3.00.", "The remaining notes are on the crystal's structure and ground state.", "In its magnetic order, a distortion strains the crystal by up to 1.1%, which is averaged out in the structure that is given."]}, "run_times": {"this_property": ["r²SCAN relaxation in a fixed cell, 5 runs (8 atoms, 720 k-points, spin-polarised, 1 step): 29 to 47 s each on 16 vCPUs (Intel Xeon), summing to 3.0 min."]}}